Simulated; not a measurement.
{"series": "Zr(cyclo[CCHCHCHCH])CpCl2* → ZrCpCl2* + cyclo[CCHCHCHCH]* (Cp is cyclopentadienyl, C5H5), on the clean faces of conductors", "what_changes": "the face", "about": "These values are gathered from the members' own records, and the series may have further members that aren't given here. A pair of members is compared in the methods that have both. The methods disagree on it if two put it in opposite orders, each by more than any stated margin, and it's otherwise too close to tell if one is within that margin. Signs are counted likewise. A percentage is null where the mean size is within the margin. Agreement between methods doesn't show that they're right.", "quantities": [{"quantity": "the reaction's energy, in eV", "methods_and_checks": ["Plane-wave PAW DFT. rev-vdW-DF2 made the structures and vibrations, from starts that learned potentials proposed, and r²SCAN+rVV10, optB88-vdW and RPBE are single points on those structures. optB88-vdW is close kin to rev-vdW-DF2, so their agreement shows little, and RPBE has no dispersion, so it binds large fragments too weakly. A star marks what is adsorbed. Each fragment is alone in its cell on a clean face, where a film that grows is crowded and rough. Energies are electronic, with no zero-point energy unless they say so. Against 9 binding energies of H, O and small molecules on Ru, Rh and Ir, derived from measurements, the mean absolute error was 0.33 eV (29% of the mean size) in rev-vdW-DF2, 0.49 (43%) in r²SCAN+rVV10, 0.33 (29%) in optB88-vdW and 0.29 (25%) in RPBE. In rev-vdW-DF2, all of them were too strong. RPBE's error is mostly that of NH₃ and two alkanes, which it binds too weakly or not at all. In rev-vdW-DF2, 7 differences between them of over 0.2 eV (0.61 on average) were 25% off, and 100% had the right sign. So rev-vdW-DF2 missed our pass mark (0.2 eV and 25%, with differences under 50% off and 85% right in sign). Trends between faces are barely tested. No measured case had a halogen, a precursor or a large ligand, or was on Mo or a compound. In all 26 whole reactions that were checked against tabulated enthalpies (of metal halides, carbonyls and RuO₄), all four methods put the way from the gaseous precursor to the film too far uphill, by a mean 1.6 to 1.9 eV a molecule (47% to 57% of the mean size). Their spread doesn't show this error, and how it's shared among the steps is unknown."], "members": [{"member": "D0₂₃-ZrAl₃(110)", "rev-vdW-DF2": -0.03, "r²SCAN+rVV10": -0.01, "optB88-vdW": 0.01, "RPBE": -0.34}, {"member": "ZrSi₂(021)", "rev-vdW-DF2": -0.56, "r²SCAN+rVV10": -0.45, "optB88-vdW": -0.46, "RPBE": -0.38}], "agreement": {"margin": 0.05, "all methods but RPBE": {"on_each_member's_sign": {"agree": 1, "disagree": 0, "too_close_to_tell": 1}, "on_each_pair's_order": {"agree": 1, "disagree": 0}}, "all methods": {"on_each_member's_sign": {"agree": 1, "disagree": 0, "too_close_to_tell": 1}, "on_each_pair's_order": {"agree": 0, "disagree": 0, "too_close_to_tell": 1}}, "r²SCAN+rVV10 against rev-vdW-DF2": {"on_each_member's_sign": {"agree": 1, "disagree": 0, "too_close_to_tell": 1}, "on_each_pair's_order": {"agree": 1, "disagree": 0}, "mean_difference": 0.065, "mean_absolute_difference_as_percent_of_the_mean_size": 22.0, "mean_absolute_difference_in_changes_between_members_as_percent_of_their_mean_size": 17.0}, "optB88-vdW against rev-vdW-DF2": {"on_each_member's_sign": {"agree": 1, "disagree": 0, "too_close_to_tell": 1}, "on_each_pair's_order": {"agree": 1, "disagree": 0}, "mean_difference": 0.07, "mean_absolute_difference_as_percent_of_the_mean_size": 23.7, "mean_absolute_difference_in_changes_between_members_as_percent_of_their_mean_size": 11.3}, "RPBE against rev-vdW-DF2": {"on_each_member's_sign": {"agree": 1, "disagree": 0, "too_close_to_tell": 1}, "on_each_pair's_order": {"agree": 0, "disagree": 0, "too_close_to_tell": 1}, "mean_difference": -0.065, "mean_absolute_difference_as_percent_of_the_mean_size": 83.1, "mean_absolute_difference_in_changes_between_members_as_percent_of_their_mean_size": 92.5}}}, {"quantity": "the barrier, as the rise from the reactants to the highest of them, the top and the products, in eV", "methods_and_checks": ["Plane-wave PAW DFT. rev-vdW-DF2 made the structures and vibrations, from starts that learned potentials proposed, and r²SCAN+rVV10, optB88-vdW and RPBE are single points on those structures. optB88-vdW is close kin to rev-vdW-DF2, so their agreement shows little, and RPBE has no dispersion, so it binds large fragments too weakly. A star marks what is adsorbed. Each fragment is alone in its cell on a clean face, where a film that grows is crowded and rough. Energies are electronic, with no zero-point energy unless they say so. Against 15 barriers of small molecules on Ru, Rh, Ir and NiAl, derived from measurements (three are those of functionals that match molecular beams, one of them RPBE), the mean absolute error was 0.41 eV (46% of the mean size) in rev-vdW-DF2, 0.50 (55%) in r²SCAN+rVV10, 0.35 (39%) in optB88-vdW and 0.16 (18%) in RPBE. On average rev-vdW-DF2 put the 7 from the gas 0.56 eV (77%) too low, the 5 splittings on the surface 0.29 eV (31%) too low and the 3 recombinations 0.28 eV (22%) too high. In rev-vdW-DF2, 29 differences between them of over 0.2 eV (0.87 on average) were 58% off, and 86% had the right sign. So rev-vdW-DF2 missed our pass mark (0.2 eV and 25%, with differences under 50% off and 85% right in sign). RPBE met it. Trends between faces are barely tested. No measured case had a halogen, a precursor or a large ligand, or was on Mo or a silicide. In all 26 whole reactions that were checked against tabulated enthalpies (of metal halides, carbonyls and RuO₄), all four methods put the way from the gaseous precursor to the film too far uphill, by a mean 1.6 to 1.9 eV a molecule (47% to 57% of the mean size). Their spread doesn't show this error, and how it's shared among the steps is unknown."], "members": [{"member": "D0₂₃-ZrAl₃(110)", "rev-vdW-DF2": 0.38, "r²SCAN+rVV10": 0.42, "optB88-vdW": 0.39, "RPBE": 0.28}, {"member": "ZrSi₂(021)", "note": "On a rigid slab the saddle has no imaginary mode, so its lowest one is left out of the rates. ", "r²SCAN+rVV10": 1.6, "optB88-vdW": 1.43, "RPBE": 1.5}]}]}